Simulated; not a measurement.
{"formula": "Bi2IrSe4Cl", "space_group": "C2/m", "property": "electric field gradients and quadrupole couplings", "method": {"name": "r²SCAN+rVV10", "program": "dft", "known_error": "These runs use's own PAW data, which differ from the ground state's."}, "notes": ["Spin–orbit coupling is left out, which can move the gradients at and beside Bi and Ir. In our tests it moved some heavy elements' by next to nothing, and Bi's in Bi₂Se₃ by over half.", "The remaining notes are on the crystal's structure and ground state.", "Without spin–orbit coupling, the gap in r²SCAN+rVV10 of a compound of Pb, Bi or Po can be far wider than the real one, as it is in PbTe and Bi₂Te₃."], "caution": "Some of these results are doubtful; see the notes after them.", "values": {"sites": {"Bi": {"Vzz_1e21_V_per_m2": -37.8, "asymmetry": 0.81, "Vzz_axis": "at 51° to its shortest bond (to Se)", "isotope": "209Bi", "quadrupole_coupling_size_MHz": 386, "highest_NQR_line_MHz": 60.8}, "Ir": {"Vzz_1e21_V_per_m2": 8.8, "asymmetry": 0.74, "isotope": "191Ir", "quadrupole_coupling_size_MHz": 174, "highest_NQR_line_MHz": 94.4}, "Se1": {"Vzz_1e21_V_per_m2": -8.05, "asymmetry": 0.65}, "Se2": {"Vzz_1e21_V_per_m2": -8.58, "asymmetry": 0.62}, "Cl": {"Vzz_1e21_V_per_m2": -7.57, "asymmetry": 0.65, "isotope": "35Cl", "quadrupole_coupling_size_MHz": 14.9, "highest_NQR_line_MHz": 7.98}}}, "structure": {"cell": {"a": 12.243, "b": 3.929, "c": 8.735, "beta": 114.74}, "sites": [["Bi", "4i", 0.195, 0, 0.7188], ["Ir", "2a", 0, 0, 0], ["Se", "4i", 0.1515, 0, 0.3026], ["Se", "4i", 0.3853, 0, 0.0441], ["Cl", "2d", 0, 0.5, 0.5]], "relaxed_in": "r²SCAN+rVV10", "starting_structure": "a calculated one, made by putting other elements into a structure from the Materials Project or the Crystallography Open Database and relaxing it with the learned potential PET-OMat"}, "ground_state": {"method": "r²SCAN+rVV10", "program": "dft", "energy_above_hull_meV_per_atom": 37, "magnetic_order": "none"}, "notes_on_the_results": {"notes": ["The gradients are for atoms at rest. Vzz is the tensor's principal value of largest size. A coupling is the size of eQVzz/h, for the isotope's tabulated quadrupole moment Q (Stone, IAEA, INDC(NDS)-0833, 2021, and for Bi arXiv:2503.19488). A site's number counts its element's sites in the structure's order.", "By Löwdin's projections in the DFT code, Bi's p orbital along the axis of Vzz holds 0.84 electrons, and the two across it 0.73 each on average. These counts move charge from anions to cations, so they compare only between sites with like neighbours, and to about 0.03 electron. In our tests an imbalance of under 0.2 electron followed the gradient poorly.", "The gradient at Ir is less sure than the known error says.", "Where the asymmetry is near 1, Vzz's sign and axis say little.", "The remaining notes are on the crystal's structure and ground state.", "The crystal's relaxation moved far from the starting structure."]}, "run_times": {"this_property": ["r²SCAN+rVV10 single point with electric field gradients (8 atoms, 240 k-points): 35 s on 4 vCPUs (Intel Xeon).", "r²SCAN+rVV10 single point (8 atoms, 240 k-points): 46 s on 4 vCPUs (Intel Xeon).", "Together these used 5.4 vCPU-minutes."]}}